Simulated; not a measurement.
{"formula": "MnSn2SbS5", "space_group": "Cmc2_1", "property": "magnetic moments under pressure", "method": {"name": "r²SCAN+rVV10, from cells of slightly less and more volume with the shape and atoms relaxed, at 0 K", "program": "dft", "known_error": "In our tests of r²SCAN on three strongly magnetic metals, the net moment's fall with pressure was within 12% of the measured one in two of them, but three times too small in YFe₂, and in 29 crystals whose d ln m/d ln V was 1 or more, another meta-GGA found no magnetic order in half, and typically differed by a factor of two in the rest."}, "notes": ["Its molecules, chains or layers are only weakly bound to one another, so the modulus, and any slope per GPa, is rough.", "The values leave out spin–orbit coupling.", "The remaining notes are on the crystal's structure and ground state.", "A non-collinear magnetic order, of which none was calculated, may be lower.", "r²SCAN+rVV10 can give a metal moments that are too large, or that the real one lacks, and can choose the wrong order."], "caution": "The crystal's structure or ground state is in some doubt; see the notes after the results.", "structure": {"cell": {"a": 3.874, "b": 17.596, "c": 12.485}, "sites": [["Mn", "4a", 0, 0.0628, 0], ["Sn", "4a", 0, 0.3592, 0.3138], ["Sn", "4a", 0, 0.3979, 0.9707], ["Sb", "4a", 0, 0.3045, 0.6802], ["S", "4a", 0, 0.0284, 0.3694], ["S", "4a", 0, 0.1598, 0.6686], ["S", "4a", 0, 0.192, 0.0289], ["S", "4a", 0, 0.2167, 0.3307], ["S", "4a", 0, 0.4761, 0.5902]], "relaxed_in": "r²SCAN+rVV10", "starting_structure": "a calculated one from the Alexandria database"}, "values": {"log_moment_slope_with_log_volume": -0.08, "hydrostatic_bulk_modulus_GPa": 18.7}, "ground_state": {"method": "r²SCAN+rVV10", "program": "dft", "energy_above_hull_meV_per_atom": 118, "magnetic_order": "antiferromagnetic"}, "notes_on_the_results": {"notes": ["With 2% less and more volume (steps of 0.02 in ln V), and the shape and atoms relaxed, in the same magnetic order, the pressure changes by +0.40 and −0.35 GPa, which is a bulk modulus of 18.7 GPa. Each 1% of volume changes a by 0.05%, b by 0.35% and c by 0.60%.", "The integral of the spin density's size, which is 0.49 μB per atom, changes by +0.19% when squeezed and by −0.13% when stretched, so d ln m/d ln V is −0.08.", "The remaining notes are on the crystal's structure and ground state.", "Against the structure on which the magnetic orders were first compared, the lowest one's relaxation strains the crystal by up to 1.2% and shifts atoms by up to 0.09 Å.", "The ground state's bands, in r²SCAN+rVV10, touch or overlap only slightly, and that functional can close a real gap."]}, "run_times": {"this_property": ["r²SCAN+rVV10 relaxation in a fixed cell, 9 runs (36 atoms, 120 k-points, spin-polarised): from 2.5 min (3 steps) to 8.1 min (8 steps) on 16 vCPUs, summing to 37 min."]}}